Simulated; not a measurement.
{"formula": "GaSb", "space_group": "F-43m", "property": "the electronic and static permittivities, Born charges and optical vibrations at Γ", "method": {"name": "the dielectric response, starting from the crystal as relaxed in LDA", "program": "our DFT code", "as_run": ["Our DFT code calculated the response to a field and the vibrations at Γ by perturbation theory in LDA, for the relaxed crystal. The k-mesh may be coarse for the vibrations. It wasn't refined further, since a small error in their forces would change the static permittivity by under 4%."], "in_general": "Perturbation theory gives the electronic permittivity and, except in most magnets, the Born charges. Where it can't take the ground state's functional, another stands in. Harmonic vibrations give the ions' part. Against measurements, r²SCAN's electronic permittivity was typically 5% off (HSE06's 2%), at worst 31% high or 66% low, and the top frequency 3%. Across 120 crystals, r²SCAN's static permittivity was typically 4% off below 20, and 21% above. Our DFT code gives the electrons' response and force constants. A repeat uses VASP. Our own scripts take slopes where runs give only forces or Berry phases, impose symmetry and sum rules, find the modes, and apply Gonze and Lee's formulas.", "caveats": ["In our tests r²SCAN's ε∞ was 7% above measurement in GaAs, but 29% in Cu₂O, whose band edge has d states."]}, "notes": ["Our DFT code calculated the response to a field and the vibrations at Γ by perturbation theory in LDA, for the relaxed crystal. The k-mesh may be coarse for the vibrations. It wasn't refined further, since a small error in their forces would change the static permittivity by under 4%."], "caution": "Some of these results are doubtful; see the notes after them.", "values": {"electronic_permittivity": null, "static_permittivity": null, "refractive_index": null, "birefringence": null, "lowest_optical_vibration_at_Γ_in_cm⁻¹": null, "highest_vibration_at_Γ_without_the_longitudinal_shift_in_cm⁻¹": null, "highest_vibration_at_Γ_with_the_longitudinal_shift_in_cm⁻¹": null}, "structure": {"cell": {"a": 6.049}, "sites": [["Ga", "4a", 0, 0, 0], ["Sb", "4c", 0.25, 0.25, 0.25]], "relaxed_in": "LDA", "starting_structure": "a calculated one from the Materials Project"}, "notes_on_the_results": {"notes": ["This tool's values are printed only as calculated, and are too unsure to count as results. In LDA the gap is only 0.07 eV, which is under the limit that we set for relying on the response to a field.", "Electronic permittivity ε∞, with the ions held: 20.50. Well below the gap and above the vibrations, the mean gives a refractive index of 4.527. In LDA, whose gaps are usually too narrow, the least direct gap is only 0.07 eV, so the index and the figures that follow from it may be too large. In our tests r²SCAN's ε∞ was 7% above measurement in GaAs, but 29% in Cu₂O, whose band edge has d states.", "Born charges in e, as means over directions: Ga +1.66, Sb −1.66.", "Static permittivity, with the ions free and the cell held: 21.6. The ions' part comes from the vibration at 226 cm⁻¹, whose kinetic energy is 64% Ga and 36% Sb.", "Optical vibrations at Γ, without the longitudinal shift, in cm⁻¹: 226* (×3). Those marked * are infrared-active. With the field that a long polar wave brings, the highest frequency in any direction is 232 cm⁻¹."], "on_the_method": {"caveats": ["This tool's values are printed only as calculated, and are too unsure to count as results.", "In LDA, whose gaps are usually too narrow, the least direct gap is only 0.07 eV, so the index and the figures that follow from it may be too large."]}}, "run_times": {"this_calculation": ["Our DFT code, LDA DFPT Γ-point phonons, permittivity and Born charges with their ground state (2 atoms, 9×9×9 k-mesh, 12×12×12 non-uniform k-mesh for the field's response in a reduced basis): 70 s on 4 vCPUs (Intel Xeon)."]}}